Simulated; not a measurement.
{"formula": "La2GaAl2Si", "space_group": "P-6m2", "property": "relaxed structure and formation energy", "method": {"name": "r²SCAN", "program": "dft", "known_error": "On alloys and other crystals with few anions or none in our tests, it missed measured formation enthalpies by 0.05 eV per atom and volumes by 1.5% on average. Its competing phases and elements may have used one too. Put on one zero, their energies agreed within 0.13 meV per atom in nine of ten, but about one magnetic run in fifty ended in another state."}, "notes": ["A learned potential took the relaxation's first steps, and DFT finished it. No distortion of lower symmetry was looked for, except any that an order of spins or orbitals brings, so the crystal may be unstable against one.", "The hull is built from a list of measured and predicted phases of these elements, in the same method. Most of those were relaxed by a learned potential and then loosely by DFT, which in a few left the potential's cell as it was.", "The states at the Fermi level are averaged over about 0.1 eV.", "A label such as Al1 counts that element's sites, in the structure's order.", "Our list of phases has no other structure of this formula, so none was compared."], "values": {"formation_energy_eV_per_atom": -0.719, "energy_above_hull_meV_per_atom": 0, "cohesive_energy_eV_per_atom": 4.48, "band_gap_eV": 0.0, "states_at_fermi_level_per_eV_per_atom": 0.41, "unenhanced_sommerfeld_coefficient_mJ_per_K2_per_mol_of_atoms": 0.97, "density_g_per_cm3": 4.98, "volume_Å3_per_atom": 23.86, "magnetic_order": "none", "dimensions_of_bonding": 3, "is_polar": false, "nearest_neighbours_Å": {"Al–Si": 2.48, "Ga–Al": 2.48, "La–Al": 3.33}, "neighbours": {"La": "6 Al (3 at 3.33 and 3 at 3.35 Å), 3 Si at 3.33 Å and 3 Ga at 3.35 Å", "Ga": "3 Al at 2.48 Å and 6 La at 3.35 Å", "Al1": "3 Ga at 2.48 Å and 6 La at 3.35 Å", "Al2": "3 Si at 2.48 Å and 6 La at 3.33 Å", "Si": "3 Al at 2.48 Å and 6 La at 3.33 Å"}, "lowest_mixture_of_other_formulas": [{"formula": "LaGaAl", "space_group": "P-6m2", "share_of_atoms": 0.5, "formation_energy_eV_per_atom": -0.691, "structure_is_by_analogy": true}, {"formula": "LaAlSi", "space_group": "I4_1md", "share_of_atoms": 0.5, "formation_energy_eV_per_atom": -0.745, "structure_is_from": "the Materials Project"}], "energy_above_that_mixture_meV_per_atom": -1}, "structure": {"cell": {"a": 4.298, "c": 8.947}, "sites": [["La", "2g", 0, 0, 0.2517], ["Ga", "1c", "1/3", "2/3", 0], ["Al", "1e", "2/3", "1/3", 0], ["Al", "1f", "2/3", "1/3", 0.5], ["Si", "1d", "1/3", "2/3", 0.5]], "relaxed_in": "r²SCAN", "before_relaxation": {"source": "a calculated one, made by putting other elements into a structure from the Materials Project or the Crystallography Open Database and relaxing it with the learned potential PET-OMat", "space_group": "P-6m2", "cell": {"a": 4.325, "c": 8.784}, "sites": [["La", "2g", 0, 0, 0.2537], ["Ga", "1c", "1/3", "2/3", 0], ["Al", "1e", "2/3", "1/3", 0], ["Al", "1f", "2/3", "1/3", 0.5], ["Si", "1d", "1/3", "2/3", 0.5]]}}, "notes_on_the_results": {"notes": ["The formation energy is relative to double hcp La, α-Ga, fcc Al and diamond Si.", "No lower state came from starting with parallel or opposed spins."]}, "run_times": {"relaxation_and_ground_state": ["The learned potential PET-MAD, first guess at the structure, which DFT may not use (6 atoms): 9 s on 4 vCPUs (Intel Xeon).", "r²SCAN single point, 11 runs: from 8 s (6 atoms, 81 k-points, spin-polarised) to 34 s (12 atoms, 128 k-points, spin-polarised, light settings) on 4 vCPUs (AMD EPYC), summing to 3.2 min.", "r²SCAN relaxation (6 atoms, 405 k-points, 5 steps): 14 s on 4 vCPUs (AMD EPYC).", "r²SCAN single point with band energies (6 atoms, 405 k-points, bands at 147 k-points): 21 s on 4 vCPUs (AMD EPYC).", "Together these used 16 vCPU-minutes."]}}